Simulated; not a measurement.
{"formula": "TiSn6F16", "space_group": "C2/c", "property": "refractive index and optical absorption", "method": {"name": "r²SCAN+rVV10 by independent particles, moved to HSE06's gap, without excitons, local fields, phonons or spin–orbit coupling", "program": "dft", "known_error": "In our tests on 54 crystals with direct gaps over 1.2 eV, it missed the refractive index measured below the gap by 3% on average, while Abbe numbers were about a quarter too high, and absorption near the edge was often only half the measured."}, "notes": ["Local fields would lower the index and the absorption most for light polarised perpendicular to its layers. In our tests on four layered semiconductors, that index less the one within the layers was 0.2 to 0.6 too high, so a large birefringence may be half the real one, and a small one many times too small or of the wrong sign.", "The onsets share the error of HSE06's gap. We have no test on such crystals, and in our tests on other compounds of early transition metals HSE06 was usually wider than the measured gap, mostly an edge of absorption, by 0.4 to 1.0 eV.", "Coordinates of k are in the reciprocal axes of the conventional cell.", "The remaining notes are on the crystal's structure and ground state.", "The gap of a halide in r²SCAN+rVV10 is typically 25 to 35% too narrow, by our tests."], "values": {"refractive_index_at_long_wavelengths": 1.8, "electronic_permittivity": 3.25, "refractive_index_at_589_nm": 1.85, "refractive_index_at_589_nm_by_polarisation": {"along b": 1.83, "at 4° from a": 1.84, "nearly perpendicular to the ab plane": 1.88}, "birefringence_at_long_wavelengths": 0.04, "birefringence_at_589_nm": 0.049, "abbe_number": 23, "onset_of_direct_absorption_at_1_per_μm_eV": 3.57, "onset_above_band_gap_eV": 0.03, "onset_of_direct_absorption_at_10_per_μm_eV": 5.52, "direct_absorption_at_589_nm_per_μm": 0, "efficiency_of_an_ideal_solar_cell_0.5_μm_thick_by_direct_absorption_percent": 1.0}, "structure": {"cell": {"a": 17.811, "b": 7.586, "c": 10.885, "beta": 90.97}, "sites": [["Ti", "4e", 0, 0.1709, 0.25], ["Sn", "8f", 0.0702, 0.331, 0.8929], ["Sn", "8f", 0.1437, 0.1048, 0.5295], ["Sn", "8f", 0.2073, 0.4103, 0.179], ["F", "8f", 0.0419, 0.1671, 0.093], ["F", "8f", 0.068, 0.346, 0.3008], ["F", "8f", 0.069, 0.0023, 0.797], ["F", "8f", 0.1307, 0.4947, 0.0116], ["F", "8f", 0.1504, 0.3594, 0.7504], ["F", "8f", 0.1607, 0.1593, 0.9541], ["F", "8f", 0.2202, 0.0068, 0.6575], ["F", "8f", 0.235, 0.1319, 0.4053]], "relaxed_in": "r²SCAN+rVV10", "starting_structure": "a calculated one from the Materials Project"}, "ground_state": {"method": "r²SCAN+rVV10", "program": "dft", "energy_above_hull_meV_per_atom": 0, "magnetic_order": "none"}, "notes_on_the_results": {"notes": ["Every transition is moved up by 0.94 eV, which makes the least direct gap 3.55 eV, as in HSE06. That is also its band gap, to within 0.02 eV.", "The transition across r²SCAN+rVV10's least direct gap, at a point near k = (1, 0.4, 0), is weak: its Kane energy 2|p|²/m is 0.06 eV, as a mean over polarisations. That is summed over the 4 transitions within about 0.03 eV of the lowest. The first transition at that point whose mean Kane energy is 1 eV or more lies 2.01 eV higher.", "The polarisations' onsets lie close together: their spread, from where one reaches 1 per μm to where all do, is 0.06 eV.", "Up to 11 eV, the mean ε₂, smoothed, has peaks of 0.58 at 4.0 eV, 5.4 at 6.4 eV, 5.3 at 7.1 eV and 3.0 at 9.4 eV."]}, "run_times": {"this_property": ["HSE06 single point with band energies (46 atoms, 18 k-points, bands at 7 k-points): 1.7 min on 32 vCPUs (AMD EPYC).", "r²SCAN+rVV10 single point with independent-particle optics, 2 runs (46 atoms, 24 k-points): 45 s (1 k-point for the optics, 85 empty bands) and 37 min (160 empty bands) on 16 vCPUs (AMD EPYC).", "Together these used 11 vCPU-hours."]}}